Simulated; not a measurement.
{"formula": "SiP2O7", "space_group": "P6_3/m", "property": "electric field gradients and quadrupole couplings", "method": {"name": "r²SCAN", "program": "dft", "known_error": "In our tests on 74 crystals, 83 quadrupole couplings of various elements lay typically 10% from the measured ones, and within 25% four times in five, though small ones can be far off."}, "notes": ["The gradients are for atoms at rest. Vzz is the tensor's principal value of largest size. A coupling is the size of eQVzz/h, for the isotope's tabulated quadrupole moment Q (Stone, IAEA, INDC(NDS)-0833, 2021). A site's number counts its element's sites in the structure's order.", "The remaining notes are on the crystal's structure and ground state.", "A real form can lie above another if it is made at high pressure or temperature. DFT can also misrank two forms, as r²SCAN puts rutile above anatase, and hcp Co above bcc.", "The gap in r²SCAN is typically 20 to 30% too narrow, by our tests."], "values": {"sites": {"Si": {"Vzz_1e21_V_per_m2": 0.175, "asymmetry": 0.0}, "P": {"Vzz_1e21_V_per_m2": 4.39, "asymmetry": 0.0}, "O1": {"Vzz_1e21_V_per_m2": 16.3, "asymmetry": 0.0, "Vzz_axis": "along c (towards a neighbouring P)", "isotope": "17O", "quadrupole_coupling_size_MHz": 10.1, "highest_NQR_line_MHz": 3.02}, "O2": {"Vzz_1e21_V_per_m2": 12.3, "asymmetry": 0.25, "Vzz_axis": "at 14° to its shortest bond (to P)", "isotope": "17O", "quadrupole_coupling_size_MHz": 7.59, "highest_NQR_line_MHz": 2.25}}}, "structure": {"cell": {"a": 4.72, "c": 12.032}, "sites": [["Si", "2b", 0, 0, 0], ["P", "4f", "1/3", "2/3", 0.12], ["O", "2c", "1/3", "2/3", 0.25], ["O", "12i", 0.064, 0.3298, 0.086]], "relaxed_in": "r²SCAN", "starting_structure": "a calculated one from the Open Quantum Materials Database"}, "ground_state": {"method": "r²SCAN", "program": "dft", "energy_above_hull_meV_per_atom": 6, "magnetic_order": "none"}, "notes_on_the_results": {"notes": ["By Löwdin's projections, O1's p orbital along the axis of Vzz holds 1.48 electrons, and the two across it 1.84 each on average; O2's p orbital along the axis of Vzz holds 1.51 electrons, and the two across it 1.81 each on average. These counts move charge from anions to cations, so they compare only between sites with like neighbours, and to about 0.03 electron. In our tests such counts followed large changes of a gradient, but not always those of about 10%.", "The remaining notes are on the crystal's structure and ground state.", "The crystal lies 6 meV per atom above another structure of this formula, a measured one (COD 8103663) in space group P2_1/c."]}, "run_times": {"this_property": ["r²SCAN single point with electric field gradients (20 atoms, 192 k-points): 6 s on 4 vCPUs (AMD EPYC).", "r²SCAN single point (20 atoms, 192 k-points): 19 s on 4 vCPUs (AMD EPYC).", "Together these used 1.7 vCPU-minutes."]}}